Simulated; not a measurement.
{"formula": "BiVO4", "space_group": "I4_1/amd", "property": "elastic stiffness", "method": {"name": "r²SCAN, from the stresses under strains of about 1% with the atoms relaxed, at 0 K", "program": "dft", "known_error": "In our tests of r²SCAN on semiconductors and insulators without moments, the bulk modulus was typically 6% from the measured one (167 crystals), and the shear modulus 4%, mostly too high (57)."}, "notes": ["The constants are the independent ones, in Voigt's notation, with x along a and y in the plane of a and b.", "The first three moduli are a polycrystal's, as Hill's means of Reuss's and Voigt's bounds, and they give the sound speeds and the Debye temperature. The hydrostatic bulk modulus is a single crystal's, in the limit of zero pressure. The minimum conductivity is Cahill's estimate of what vibrations alone would carry in the same solid fully disordered, at high temperature, and isn't the crystal's.", "An elastically stable crystal can still have unstable vibrations.", "The values leave out spin–orbit coupling.", "The remaining notes are on the crystal's structure and ground state.", "With spin–orbit coupling a gap in r²SCAN is usually too narrow, so it needn't be nearer the real one than the gap without."], "caution": "Some of these results are doubtful; see the notes after them.", "structure": {"origin_choice": 2, "cell": {"a": 7.303, "c": 6.441}, "sites": [["Bi", "4a", 0, 0.75, 0.125], ["V", "4b", 0, 0.25, 0.375], ["O", "16h", 0, 0.069, 0.2059]], "relaxed_in": "r²SCAN", "starting_structure": "a measured one from the Crystallography Open Database"}, "values": {"bulk_modulus_GPa": 125, "shear_modulus_GPa": 37.9, "young_modulus_GPa": 103, "poisson_ratio": 0.36, "elastically_stable": true, "elastic_constants_GPa": {"C11": 206, "C12": 46.4, "C13": 91.3, "C33": 288, "C44": 37.9, "C66": 9.6}, "density_g_per_cm3": 6.26, "hydrostatic_bulk_modulus_GPa": 121, "bulk_modulus_bounds_GPa": [121, 129], "shear_modulus_bounds_GPa": [27.3, 48.4], "universal_anisotropy_index": 3.9, "bulk_over_shear_modulus": 3.29, "young_moduli_along_x_y_z_GPa": [175, 175, 221], "linear_compressibilities_along_x_y_z_per_TPa": [3.52, 3.52, 1.25], "longitudinal_sound_speed_km_per_s": 5.29, "transverse_sound_speed_km_per_s": 2.46, "mean_sound_speed_km_per_s": 2.77, "debye_temperature_K": 340, "minimum_lattice_thermal_conductivity_W_per_m_K": 0.96}, "measured": ["Measured on BiVO4 (C2/c): bulk modulus 150 GPa.", "Measured: density 6.25 g/cm³ (dreyerite, X-ray)."], "ground_state": {"method": "r²SCAN", "program": "dft", "energy_above_hull_meV_per_atom": 0, "magnetic_order": "none"}, "notes_on_the_results": {"notes": ["The crystal is so anisotropic that its polycrystal's shear modulus, and what follows from that, is only a rough guide.", "The remaining notes are on the crystal's structure and ground state.", "Without spin–orbit coupling, a wide gap in r²SCAN of an oxide of Bi is typically within about 10% of the measured edge of absorption."]}, "run_times": {"this_property": ["r²SCAN relaxation in a fixed cell for the elastic constants, 4 runs (12 atoms, 5×5×5 k-mesh): from 8 s (4 steps) to 22 s (7 steps) on 16 vCPUs, summing to 58 s."]}}